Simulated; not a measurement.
{"formula": "CsInF4·2H2O", "space_group": "C2/c", "property": "relaxed structure and formation energy", "method": {"name": "r²SCAN", "program": "dft", "known_error": "On oxides and halides in our tests, it missed measured formation enthalpies by 0.07 eV per atom and volumes by 1% on average. Its competing phases and elements may have used any of our builds. Put on one zero, their energies agreed within 0.13 meV per atom in nine of ten, but about one magnetic run in fifty ended in another state."}, "notes": ["A learned potential took the relaxation's first steps, and DFT finished it. No distortion of lower symmetry was looked for, except any that an order of spins or orbitals brings, so the crystal may be unstable against one.", "The hull is built from a list of measured and predicted phases of these elements, in the same method. Most of those were relaxed by a learned potential and then loosely by DFT, which in a few left the potential's cell as it was.", "The formation energy leaves out zero-point energy, which matters with so much hydrogen.", "A label such as H1 counts that element's sites, in the structure's order.", "Our list of phases has no other structure of this formula, so none was compared.", "The gap in r²SCAN is typically 20 to 30% too narrow, by our tests."], "structure": {"cell": {"a": 12.264, "b": 6.842, "c": 9.277, "beta": 124.09}, "sites": [["Cs", "4e", 0, 0.2223, 0.25], ["In", "4c", 0.25, 0.25, 0], ["O", "8f", 0.1303, 0.3585, 0.7343], ["H", "8f", 0.0512, 0.2796, 0.6506], ["H", "8f", 0.1743, 0.4021, 0.6762], ["F", "8f", 0.0781, 0.1653, 0.9751], ["F", "8f", 0.2344, 0.4726, 0.5785]], "relaxed_in": "r²SCAN", "before_relaxation": {"source": "a calculated one from the Open Quantum Materials Database", "space_group": "C2/c", "cell": {"a": 12.123, "b": 6.506, "c": 8.967, "beta": 124.6}, "sites": [["Cs", "4e", 0, 0.2288, 0.25], ["In", "4c", 0.25, 0.25, 0], ["O", "8f", 0.1226, 0.3596, 0.7257], ["H", "8f", 0.0423, 0.2706, 0.6376], ["H", "8f", 0.1725, 0.3983, 0.6683], ["F", "8f", 0.0814, 0.1542, 0.9902], ["F", "8f", 0.2358, 0.4535, 0.5794]]}}, "values": {"formation_energy_eV_per_atom": -2.008, "energy_above_hull_meV_per_atom": 0, "cohesive_energy_eV_per_atom": 3.81, "band_gap_eV": 5.9, "gap_is_direct": false, "least_direct_gap_eV": 5.96, "density_g_per_cm3": 3.71, "volume_Å3_per_atom": 13.43, "magnetic_order": "none", "dimensions_of_bonding": 3, "is_polar": false, "nearest_neighbours_Å": {"O–H": 1.0, "H–F": 1.53, "In–F": 2.07, "Cs–F": 3.02}, "neighbours": {"Cs": "8 F at 3.02 to 3.27 Å and 2 O at 3.33 Å [2 more O at 3.94 Å]", "In": "4 F (2 at 2.07 and 2 at 2.08 Å) and 2 O at 2.17 Å [InF₄O₂ octahedron]", "O": "2 H at 1.00 Å (109° apart), 1 In at 2.17 Å and 1 Cs at 3.33 Å", "H1 and H2": "1 O at 1.00 Å, facing 1 F at 1.53 to 1.55 Å (O–H···F 176 to 177°)", "F1 and F2": "1 H at 1.53 to 1.55 Å (bonded to another atom), 1 In at 2.07 to 2.08 Å and 2 Cs at 3.02 to 3.27 Å"}, "lowest_mixture_of_other_formulas": [{"formula": "H2O", "space_group": "Cmc2_1", "share_of_atoms": 0.5, "formation_energy_eV_per_atom": -1.045, "structure_is_from": "the Materials Project"}, {"formula": "CsInF4", "space_group": "Pbcm", "share_of_atoms": 0.5, "formation_energy_eV_per_atom": -2.943, "structure_is_by_analogy": true}], "energy_above_that_mixture_meV_per_atom": -13}, "notes_on_the_results": {"notes": ["The formation energy is relative to bcc Cs, tetragonal In, O₂ molecules, H₂ molecules and F₂ molecules.", "No moments survive from a start with parallel spins.", "The band gap is indirect, from the zone-boundary point k = (1, 0, 0) to Γ. The least direct gap lies at Γ. Here k is in the reciprocal axes of the conventional cell."]}, "run_times": {"relaxation_and_ground_state": ["The learned potential PET-MAD, first guess at the structure, which DFT may not use (24 atoms): 11 s on 4 vCPUs (AMD EPYC).", "r²SCAN single point, 2 runs (24 atoms): 9 s (36 k-points, spin-polarised) and 16 s (120 k-points) on 16 vCPUs (Intel Xeon).", "r²SCAN relaxation (24 atoms, 36 k-points, 6 steps): 10 s on 16 vCPUs (Intel Xeon).", "r²SCAN single point with band energies (24 atoms, 36 k-points, bands at 75 k-points): 15 s on 16 vCPUs (Intel Xeon).", "r²SCAN single point with band energies (24 atoms, 36 k-points, bands at 10 k-points): 15 s on 4 vCPUs (Intel Xeon).", "Together these used 15 vCPU-minutes."]}}